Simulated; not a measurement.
{"formula": "MgZrNiIr", "space_group": "F-43m", "property": "Bader charges", "method": {"name": "r²SCAN, with Bader's analysis of the density", "program": "our DFT code", "known_error": "In our tests on over 100 crystals, our DFT code's and VASP's mean charges of an element differed by 0.01 e in the median, and by about 0.3 e at most, in perchlorates, where our DFT code's match a calculation with all the electrons."}, "notes": ["A Bader charge is not an oxidation state: in a salt it's usually smaller, and in an alloy it also counts how the atoms share the space.", "Our own script averages the atoms' charges, and gives any maximum of the density on a bond between two like atoms of a non-metal or metalloid to those atoms.", "Electrons between the atoms, as in an electride, count as an atom's unless the density has a maximum there.", "The values leave out spin–orbit coupling."], "values": {"mean_charges_e": {"Mg": 1.59, "Zr": 1.64, "Ni": -0.87, "Ir": -2.36}, "mean_basin_volumes_Å3": {"Mg": 5.2, "Zr": 13.0, "Ni": 17.3, "Ir": 27.6}}, "structure": {"cell": {"a": 6.319}, "sites": [["Mg", "4a", 0, 0, 0], ["Zr", "4b", 0.5, 0.5, 0.5], ["Ni", "4c", 0.25, 0.25, 0.25], ["Ir", "4d", 0.75, 0.75, 0.75]], "relaxed_in": "r²SCAN", "starting_structure": "a calculated one from the Alexandria database"}, "ground_state": {"method": "r²SCAN", "program": "our DFT code", "energy_above_hull_meV_per_atom": 26, "magnetic_order": "none"}, "run_times": {"this_property": ["Our DFT code, r²SCAN single point with Bader charges (4 atoms, 15×15×15 k-mesh): 16 s on 4 vCPUs (AMD EPYC)."]}}